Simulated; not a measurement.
{"formula": "Ca4Pd4Si3", "space_group": "C2/c", "property": "surface energy and work function", "of": {"face": "(0 0 1)", "termination": "half a plane of Si, with CaPd at 0.54 Å beneath it as cut"}, "method": {"name": "r²SCAN on a slab", "program": "dft", "known_error": "In our r²SCAN tests, work functions were 0.2 eV too low on average and up to 0.7 (37 faces of 16 crystals), and five elements' mean surface energies within 21% of measurement; compounds' are untested."}, "notes": ["The surface stress is rough: in our test on one face of a metal, it went from 0.8 to 1.9 N/m with the mesh and the thickness.", "The cut leaves half of one plane on each side, and a face that ends in a whole plane can have very different values.", "The slab is bare and stoichiometric. A learned potential (PET-OMat) chose its cut and starting positions, from which r²SCAN relaxed it. A reconstruction may have been missed, and no other thickness was tried."], "values": {"surface_energy_J_per_m2": 1.19, "work_function_eV": 3.21, "tensile_surface_stress_averaged_over_directions_N_per_m": 1.0, "outer_atoms_move_out_from_slab_middle_A": {"Si": -0.29}}, "structure": {"cell": {"a": 20.845, "b": 5.68, "c": 7.825, "beta": 109.33}, "sites": [["Ca", "8f", 0.0676, 0.1336, 0.1736], ["Ca", "8f", 0.1695, 0.3754, 0.9068], ["Pd", "8f", 0.0616, 0.364, 0.5245], ["Pd", "8f", 0.2217, 0.1366, 0.3206], ["Si", "4e", 0, 0.6163, 0.25], ["Si", "8f", 0.1721, 0.1324, 0.5669]], "relaxed_in": "r²SCAN", "starting_structure": "a calculated one from the Materials Project", "slab": {"atoms": 88, "thickness_A": 14.8, "surface_cell": {"a": 5.68, "b": 20.85, "gamma": 90.0}}}, "ground_state": {"method": "r²SCAN", "program": "dft", "energy_above_hull_meV_per_atom": 0, "magnetic_order": "none"}, "notes_on_the_results": {"notes": ["The cut breaks 16.9 Ca–Pd (3.03 to 3.34 Å), 11.8 Ca–Si (3.01 to 3.40 Å), 8.4 Ca–Ca (3.41 to 3.69 Å) and 6.8 Pd–Si (2.45 to 2.55 Å) bonds per nm², besides 1.7 Ca–Si (3.45 Å) contacts, for the two new faces together.", "Another cut of this face gives 1.0 J/m²."]}, "run_times": {"this_property": ["The learned potential PET-OMat, first guess at the structure, which DFT may not use (22 atoms): 13 s on 4 vCPUs (AMD EPYC).", "The learned potential PET-OMat, screening and relaxations of candidate slabs, 3 runs (at most 112 atoms): from 69 s (1 face) to 6.5 min (16 faces) on 16 vCPUs, summing to 9.4 min.", "r²SCAN relaxation in a fixed cell, 4 runs (cell with vacuum): from 1.8 min (44 atoms, 35 k-points, 5 steps) to 5.2 min (88 atoms, 14 k-points, 5 steps) on 16 vCPUs (Intel Xeon), summing to 13 min.", "r²SCAN single point, 8 runs: from 60 s (22 atoms, 500 k-points) to 5.2 min (88 atoms, 30 k-points, cell with vacuum) on 16 vCPUs, summing to 19 min.", "Together these used 11 vCPU-hours.", "These runs were for 4 cuts of its faces together."]}}